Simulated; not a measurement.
{"series": "The resistivity of foreign atoms between the sites of V3Si", "what_changes": "the foreign element", "about": "These values are gathered from the members' own records, and the series may have further members that aren't given here. A pair of members is compared in the methods that have both. The methods disagree on it if two put it in opposite orders, each by more than any stated margin, and it's otherwise too close to tell if one is within that margin. Signs are counted likewise. A percentage is null where the mean size is within the margin. Agreement between methods doesn't show that they're right.", "quantities": [{"quantity": "the added resistivity in the dilute limit, in µΩ·cm per at.%, as a mean over directions", "methods_and_checks": ["The cold residual resistivity of a lone relaxed defect, by plane-wave PAW DFT, with no spin–orbit coupling. This method passed its lab check on elemental metals. The main method differed from the measured residual resistivities of 67 solutes and vacancies, in 12 elemental metals, by 30% on average, where our limit for passing is 35%. The 6 vacancies were off by a factor of 1.6 on average (5 too high), and the 12 solutes in cobalt by a factor of 1.6 on average (11 too low). The worst was a magnetic solute, too low by a factor of 4.9 in r²SCAN, but within a quarter in three other functionals. The main method differed from 6 less certain values, among them Ru's only two, by a factor of 2.3 on average. We found no measurement for Rh, Ir or a compound."], "members": [{"member": "C"}, {"member": "N"}, {"member": "O"}, {"member": "Cl between the sites, with one or more host atoms displaced"}]}]}